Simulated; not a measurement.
{"formula": "VRuRhGe", "space_group": "I-4m2", "property": "optical response and colour of a metal", "method": {"name": "r²SCAN", "program": "dft", "known_error": "In our tests on 21 metals, its reflectance near 633 nm missed the measured one by 4 percentage points in the median, but by 19 to 28 in copper, TiN and AuAl₂, and in an earlier test by 38 in VN."}, "notes": ["The spectrum is that of independent particles, without local fields or spin–orbit coupling. The free electrons' damping isn't calculated, but taken as 0.1 eV. The transitions between bands are smeared by 0.1 eV, and their lifetimes, which would smooth peaks and dips, are left out.", "A reflectance is a flat surface's at normal incidence, and the colour is that of its mirror reflection in daylight. They and ε are means over polarisations. The film is free-standing and has that mean ε, and the sunlight is AM1.5G. The sphere is far smaller than the wavelength, and a value for a range is a mean over photon energy.", "These are the figures of the magnetic order that is given, and can change much with that order. The plasma energy and colour can be far off if the moments are false. Its magnetic order, with its orbitals, has less symmetry than the structure, and so adds to any difference between polarisations. Domains, or warmth, would average that part out.", "The lowest plasmon is taken as the first energy at which ε₁ rises through zero with an ε₂ under 2, or under 5 if that zero is sharp. The strongest peak of energy loss can lie far higher. Over 8 eV ε₁ often grazes zero, so the plasmon can be many eV wide, and another zero could have counted. Its energy hasn't been tested against measurement."], "caution": "The crystal's structure or ground state is in some doubt; see the notes after the results.", "values": {"unscreened_plasma_energy_of_free_electrons_eV": 3.5, "least_unscreened_plasma_energy_over_polarisations_eV": 2.23, "polarisation_of_plasmon_and_onset": "along c", "lowest_plasmon_eV": 22.45, "interband_onset_eV": null, "reflectance_percent": {"450 nm": 62, "550 nm": 59, "633 nm": 56, "650 nm": 56}, "permittivity_at_633_nm": {"ε1": 19, "ε2": 32}, "interband_ε2": {"0.5 eV": 56, "0.75 eV": 32, "1 eV": 21, "1.25 eV": 22, "1.5 eV": 27, "2 eV": 33, "3 eV": 30, "5 eV": 10}, "colour_CIELAB": {"L*": 81, "a*": 0, "b*": -3, "C*": 3}, "sunlight_absorbed_by_an_opaque_piece_percent": 42, "daylight_through_a_10_nm_film_percent": 11, "width_of_hyperbolic_range_eV": 0.0, "absorption_of_a_small_sphere_in_water_um2_per_um3": {"400 to 700 nm": 6.9, "700 to 1350 nm": 3.3}, "mean_interband_ε2_from_800_to_2500_nm": 29}, "structure": {"cell": {"a": 3.971, "c": 6.885}, "sites": [["V", "2a", 0, 0, 0], ["Ru", "2c", 0, 0.5, 0.25], ["Rh", "2d", 0, 0.5, 0.75], ["Ge", "2b", 0, 0, 0.5]], "relaxed_in": "r²SCAN", "starting_structure": "a calculated one from the Alexandria database"}, "ground_state": {"method": "r²SCAN", "program": "dft", "energy_above_hull_meV_per_atom": 51, "magnetic_order": "ferromagnetic"}, "notes_on_the_results": {"notes": ["The free electrons' plasma energy is 3.50 eV (2.2 across c and 5.2 along c). The plasmon is given for light polarised along c, where the crystal conducts best. That polarisation's ε₁ first rises through zero at 1.16 eV, but with an ε₂ of 21 that is too damped to count as a plasmon. The lowest zero that is sharp, or has little loss, is the plasmon at 22.45 eV.", "Up to 8 eV, the mean ε₂ of the transitions between bands has a local peak of 36 at 2.2 eV. For light polarised along c, the ε₂ of the transitions between bands is already over 1 at 0.3 eV, the lowest energy that is looked at, so no onset is given. A clear window, in which it stays under 1 just above the plasmon, is looked for only where the plasmon lies under 5 eV.", "At 633 nm, depending on the polarisation, it reflects 58% across c and 52% along c, a contrast of 6 points.", "The absorption of a small sphere of it in water has no strong, clear peak between 0.5 and 5 eV, but rises to 51 μm² per μm³ by 5 eV. The sphere's plasmon needs ε₁ near −3.5 and a small ε₂.", "From 0.3 eV, the lowest energy that is looked at, to 1.15 eV, ε₁ is negative for one polarisation and positive for another, and that is the widest of several such stretches. But to count as hyperbolic it has to be larger in size than ε₂ in both, and no such range is 0.05 eV wide. Within that stretch it comes nearest at 0.92 eV, where ε is 19 + 25i across c and −18 + 24i along c.", "The remaining notes are on the crystal's structure and ground state.", "DFT often gives a metal weak moments that the real one lacks, so this one's may not be real.", "In its magnetic order, a distortion shifts atoms by up to 0.10 Å, which is averaged out in the structure that is given."]}, "run_times": {"this_property": ["r²SCAN single point with independent-particle optics (8 atoms, 1,944 k-points, 128 bands, k·p interpolation between the k-points, spin-polarised): 2.1 min on 16 vCPUs (AMD EPYC)."]}}